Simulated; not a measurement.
{"formula": "La4IrTeS2", "space_group": "P2/m", "property": "Bader charges", "method": {"name": "r²SCAN+rVV10, with Bader's analysis of the density", "program": "our DFT code", "known_error": "In our tests on over 100 crystals, our DFT code's and VASP's mean charges of an element differed by 0.01 e in the median, and by about 0.3 e at most, in perchlorates, where our DFT code's match a calculation with all the electrons."}, "notes": ["Sites are numbered by element in the order of the structure's list, and are given only where an element's atoms differ by 0.05 e or more.", "A Bader charge is not an oxidation state: in a salt it's usually smaller, and in an alloy it also counts how the atoms share the space.", "Our own script averages the atoms' charges, and gives any maximum of the density on a bond between two like atoms of a non-metal or metalloid to those atoms.", "Electrons between the atoms, as in an electride, count as an atom's unless the density has a maximum there.", "The values leave out spin–orbit coupling."], "structure": {"cell": {"a": 7.436, "b": 4.213, "c": 7.629, "beta": 109.93}, "sites": [["La", "2m", 0.2747, 0, 0.7658], ["La", "2n", 0.2328, 0.5, 0.2179], ["Ir", "1a", 0, 0, 0], ["Te", "1f", 0, 0.5, 0.5], ["S", "1e", 0.5, 0.5, 0], ["S", "1g", 0.5, 0, 0.5]], "relaxed_in": "r²SCAN+rVV10", "starting_structure": "a calculated one from the Alexandria database"}, "values": {"mean_charges_e": {"La": 1.57, "Ir": -2.0, "Te": -1.33, "S": -1.47}, "charges_of_unlike_sites_e": {"La1": 1.61, "La2": 1.53, "S1": -1.52, "S2": -1.43}, "mean_basin_volumes_Å3": {"La": 22.8, "Ir": 35.0, "Te": 38.6, "S": 29.9}}, "ground_state": {"method": "r²SCAN+rVV10", "program": "our DFT code", "energy_above_hull_meV_per_atom": 86, "magnetic_order": "none"}, "repeats": [{"of": "Bader's analysis", "report": ["The program critic2 divided VASP's r²SCAN+rVV10 density of our DFT code's structure among the atoms by Bader's method.", "Bader charges, in e, as each element's mean: La +1.56, Ir −1.98, Te −1.32 and S −1.46.", "Where an element's atoms differ, their charges by site are: La1 +1.60, La2 +1.52, S1 −1.50 and S2 −1.42."]}], "run_times": {"this_property": ["Our DFT code, r²SCAN+rVV10 single point with Bader charges (8 atoms, 384 k-points): 15 s on 16 vCPUs (AMD EPYC)."]}}